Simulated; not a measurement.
{"formula": "Fe5ZnGa2", "space_group": "I4/mmm", "property": "plasma frequency and Fermi velocity", "method": {"name": "r²SCAN", "program": "The DFT code and BoltzTraP2 26.3.1", "known_error": "In our tests on 28 metals, its plasma frequencies missed the measured ones by 13% in the median and were mostly too high, most of all in the magnets Fe and FeSn, at 1.7 and 2.6 times the measured."}, "notes": ["BoltzTraP2 interpolated the bands from 1183 irreducible k-points. The sums over the Fermi surface are at 300 K, without spin–orbit coupling. The plasma frequency is Drude's, unscreened. All electrons are taken to have one mean free path λ, which isn't calculated. Correlations that make electrons heavier are left out.", "These are the figures of the magnetic order that is given, and can change much with that order.", "The remaining notes are on the crystal's structure and ground state.", "r²SCAN puts the magnetic metals Cr, Fe and Co too low in energy beside many of their compounds, so one that has been made can seem unstable, most of all where that element is among its competing phases.", "r²SCAN can give a metal moments that are too large, or that the real one lacks, and can choose the wrong order."], "structure": {"cell": {"a": 5.158, "c": 7.492}, "sites": [["Fe", "2a", 0, 0, 0], ["Fe", "8f", 0.25, 0.25, 0.25], ["Zn", "2b", 0, 0, 0.5], ["Ga", "4c", 0, 0.5, 0]], "relaxed_in": "r²SCAN", "starting_structure": "a calculated one from the Alexandria database"}, "values": {"plasma_frequency_eV": 4.7, "rms_fermi_velocity_1e5_m_per_s": 4.9, "resistivity_times_mean_free_path_1e-16_ohm_m2": 12.9, "lowest_plasma_frequency_eV": 4.69, "highest_plasma_frequency_eV": 4.7, "resistivity_times_mean_free_path_along_best_axis_1e-16_ohm_m2": 12.1, "resistivity_times_mean_free_path_along_worst_axis_1e-16_ohm_m2": 15.0, "spin_polarisation_of_current_percent": 67}, "ground_state": {"method": "r²SCAN", "program": "dft", "energy_above_hull_meV_per_atom": 23, "magnetic_order": "ferromagnetic"}, "notes_on_the_results": {"notes": ["The plasma frequency is 4.70 eV in the ab plane and 4.69 along c, with a root mean square of 4.70.", "The resistivity times λ is 12.1 × 10⁻¹⁶ Ω m² in the ab plane and 15.0 along c, with a harmonic mean of 12.9.", "The mean plasma frequency is 4.29 eV for the majority spin and 1.91 eV for the minority spin, which add in squares. In these sums the two spins have 0.18 and 0.25 states per eV and atom, with root-mean-square velocities of 6.90 and 2.62 × 10⁵ m/s. With one relaxation time, the current's spin polarisation is 67%, in favour of the majority spin."]}, "run_times": {"this_property": ["r²SCAN single point with band energies, 8 runs (8 atoms, 10×10×10 k-mesh, spin-polarised): from 8 s (bands at 75 k-points) to 21 s (bands at 320 k-points) on 16 vCPUs (AMD EPYC), summing to 2.3 min.", "BoltzTraP2, band interpolation and Boltzmann transport, 4 runs (8 atoms): from 22 s (9 bands, 180 irreducible k-points) to 29 s (10 bands, 1,183 irreducible k-points) on 4 vCPUs (AMD EPYC), summing to 1.7 min.", "Together these used 44 vCPU-minutes."]}}